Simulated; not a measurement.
{"formula": "MgSnBi2", "space_group": "I-42d", "property": "relaxed structure and formation energy", "method": {"name": "r²SCAN+rVV10", "program": "dft", "known_error": "On compounds with a large volume per atom in our tests, it missed measured formation enthalpies by 0.06 eV per atom and volumes by 1.7% on average. Its competing phases and elements may have used one too. Put on one zero, their energies agreed within 0.13 meV per atom in nine of ten, but about one magnetic run in fifty ended in another state."}, "notes": ["A learned potential took the relaxation's first steps, and DFT finished it. No distortion of lower symmetry was looked for, except any that an order of spins or orbitals brings, so the crystal may be unstable against one.", "The values with spin–orbit coupling rest on a further run, with no atom moved. All the others leave it out.", "The hull is built from a list of measured and predicted phases of these elements, in the same method. Most of those were relaxed by a learned potential and then loosely by DFT, which in a few left the potential's cell as it was.", "Without spin–orbit coupling, which lowers free atoms of Tl, Pb, Bi and Po, the cohesive energy is too high.", "The formation energy is relative to hcp Mg, grey Sn and rhombohedral Bi.", "Our list of phases has no other structure of this formula, so none was compared."], "caution": "Some of these results are doubtful; see the notes after them.", "structure": {"cell": {"a": 6.699, "c": 13.232}, "sites": [["Mg", "4a", 0, 0, 0], ["Sn", "4b", 0, 0, 0.5], ["Bi", "8d", 0.2453, 0.25, 0.125]], "relaxed_in": "r²SCAN+rVV10", "before_relaxation": {"source": "a calculated one from the Alexandria database", "space_group": "I-42d", "cell": {"a": 6.81, "c": 13.473}, "sites": [["Mg", "4a", 0, 0, 0], ["Sn", "4b", 0, 0, 0.5], ["Bi", "8d", 0.2448, 0.25, 0.125]]}}, "values": {"formation_energy_eV_per_atom": -0.03, "energy_above_hull_meV_per_atom": 99, "cohesive_energy_eV_per_atom": 2.62, "band_gap_eV": 0.0, "states_at_fermi_level_per_eV_per_atom": 0.002, "unenhanced_sommerfeld_coefficient_mJ_per_K2_per_mol_of_atoms": 0.006, "density_g_per_cm3": 6.27, "volume_Å3_per_atom": 37.12, "magnetic_order": "none", "formation_energy_with_spin_orbit_eV_per_atom": -0.028, "band_gap_with_spin_orbit_eV": 0.0, "states_at_fermi_level_with_spin_orbit_per_eV_per_atom": 0.03, "dimensions_of_bonding": 3, "is_polar": false, "nearest_neighbours_Å": {"Mg–Bi": 2.87, "Sn–Bi": 2.91}, "neighbours": {"Mg": "4 Bi at 2.87 Å [tetrahedron]", "Sn": "4 Bi at 2.91 Å [tetrahedron]", "Bi": "2 Mg at 2.87 Å and 2 Sn at 2.91 Å"}, "lowest_mixture_of_other_formulas": [{"formula": "Mg3Bi2", "space_group": "P-3m1", "share_of_atoms": 0.417, "formation_energy_eV_per_atom": -0.31, "structure_is_from": "the Materials Project"}, {"formula": "Bi", "share_of_atoms": 0.333}, {"formula": "Sn", "share_of_atoms": 0.25}], "energy_above_that_mixture_meV_per_atom": 99}, "notes_on_the_results": {"notes": ["The states at the Fermi level are averaged over about 0.1 eV. The mesh of k-points doesn't resolve so few, so they and the Sommerfeld coefficient are only rough.", "The relaxed crystal is itself among the listed phases, one built by analogy with a form of MgSnAs₂.", "No moments survive from a start with parallel spins.", "Any gap is under 0.05 eV, as the valence and conduction bands touch or nearly do. They are at most 0.01 eV apart.", "With spin–orbit coupling it has no gap, as the valence and conduction bands overlap by at least 0.12 eV.", "Its bands, in r²SCAN+rVV10, touch or overlap only slightly, and that functional can close a real gap."]}, "run_times": {"relaxation_and_ground_state": ["The learned potential PET-MAD, first guess at the structure, which DFT may not use (8 atoms): 9 s on 4 vCPUs (Intel Xeon).", "r²SCAN+rVV10 single point, 3 runs (8 atoms): from 9 s (32 k-points, spin-polarised) to 13 s (147 k-points, light settings) on 4 vCPUs, summing to 33 s.", "r²SCAN+rVV10 relaxation, 2 runs (8 atoms): 27 s (288 k-points, 3 steps) and 59 s (147 k-points, 6 steps) on 4 vCPUs (Intel Xeon).", "r²SCAN+rVV10 single point with band energies, 4 runs (8 atoms, 147 k-points): from 17 s (bands at 14 k-points) to 47 s (bands at 90 k-points) on 4 vCPUs (Intel Xeon), summing to 1.7 min.", "r²SCAN+rVV10 single point with band energies (8 atoms, 147 k-points, bands at 308 k-points): 27 s on 16 vCPUs (Intel Xeon).", "r²SCAN+rVV10 single point with density of states (8 atoms, 75 k-points, 600-point k-mesh for the density of states): 15 s on 16 vCPUs (AMD EPYC).", "r²SCAN+rVV10+SOC single point with density of states (8 atoms, 75 k-points, 600-point k-mesh for the density of states): 6 s on one H100 GPU.", "r²SCAN+rVV10+SOC single point with band energies (8 atoms, 75 k-points, bands at 11 k-points): 21 s on 4 vCPUs (AMD EPYC).", "Together these used 28 vCPU-minutes and 6 s of an H100."]}}